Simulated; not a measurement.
{"molecule": "HOBr", "what": "The cross section and rate for the ionisation of hypobromous acid by electrons, with its polarisability, in the gas", "formula": "HBrO", "about": "Each species is calculated as one molecule in vacuum, in its lowest form found. Molecules are chosen to fill series, and some have never been made.", "series": ["The ions of the compounds HOX, in the gas", "The ions of MHBr, in the gas", "The ions of OHX, in the gas", "The ions of OH₂₋ₙBrₙ, in the gas"], "method": {"structure": "The lowest form found of the neutral, a singlet, from starts that the learned potential OrbMol-v2 proposed. It was relaxed in ωB97X-D3(BJ), in PySCF.", "cross_section": "The binary-encounter-Bethe (BEB) model of Kim and Rudd (Phys. Rev. A 50, 3954), a formula with no fitted constant, on the binding and kinetic energies of Hartree–Fock orbitals from PySCF 2.15.1. Those are in def2-TZVP. The level with the largest share (92%) of the orbital that ωB97X-D3(BJ)'s ion lacks is moved to ωB97M-V's vertical ionisation energy, as is any that lies above that, and the others keep Hartree–Fock's energies, which are often too deep. The rates depend strongly on those levels, so they're rougher than the peak. It's the total over all the ions that a collision gives, but leaves out excitation followed by autoionisation. Orbitals of like energies are listed together. Atoms beyond Ne have that basis uncontracted, and SBKJC core potentials, after Huo and Kim (Chem. Phys. Lett. 319, 576). Ionisation from those cores is left out.", "on_G₀W₀'s_levels": "The same sum, on ωB97X-D3(BJ)'s orbitals in that basis, with their binding energies from PySCF's G₀W₀ (density-fitted, by analytic continuation), and with no level moved. Each estimates a band of the photoelectron spectrum, without spin–orbit coupling, though beyond about 20 eV a real band often breaks up into satellites. Levels that DFT puts deeper than 40 eV only keep DFT's energies, and are marked so. A level's make-up is Löwdin's, in the free atoms' orbitals.", "dipole_and_polarisability": "ωB97M-V without its VV10 term, in PySCF, with all electrons in x2c-TZVPPall and diffuse functions. The polarisability is the electronic part alone, from the dipole in small static fields."}, "checks_against_measurements": ["On 13 measured peak cross sections of main-group molecules (etchants, CO2 and halides of Si, Ga, Ge and Sn), BEB on Hartree–Fock's levels is off by a mean of 1.54 Å² (20.6%), and it misses the limits that were set beforehand (20% in values, 50% in their differences, and 85% of those with the right sign). Its mean signed error is -9.8%, and its largest is 3.71 Å². Its differences between related molecules are 38% off, and 10 of the 11 that are clearly not zero have the right sign. On those 13, BEB on G₀W₀'s levels is off by 22.7%, and misses the limits too. On 7 more (alcohols, oxides of nitrogen and C2H2), which are too few to judge, the two are off by 12.5% and 20.6%, or 16.1% and 19.5% with a rough value for SiMe4.", "The rates, and the cross sections away from the peak, aren't checked.", "On 240 measured photoelectron bands up to 20 eV, of 50 small closed-shell molecules with no metal (matched in order), G₀W₀ is off by a mean of 0.24 eV (1.6%) and at most 1.0 eV, which passes the limit of 3% that was set beforehand. On 58 measured first bands of closed shells, many with heavy atoms, G₀W₀ is off by a mean of 0.15 eV (1.3%) and at most 0.5 eV, which passes the limit of 3% that was set beforehand. Radicals' aren't checked.", "On 16 measured polarisabilities (of hydrides, halides, three metallocenes and OsO4), ωB97M-V is off by a mean of 0.31 Å³ (3.6%), which passes the limit of 6% that was set beforehand, as do its trends. It had no case like this one, so this counts as unchecked."], "vertical_ionisation_energy_eV": {"ωB97M-V": 10.63, "PBE0-D3(BJ)": 10.56, "r²SCAN-D4": 10.46, "B2GP-PLYP-D3(BJ)": 10.56, "CCSD(T)": 10.65}, "Hartree–Fock_orbitals_[binding_eV,kinetic_eV,electrons]": [[11.2, 29.5, 2, "moved to the ionisation energy"], [11.7, 23.5, 2], [15.5, 44.9, 2], [15.9, 52.9, 2], [19.0, 50.0, 2], [27.7, 23.1, 2], [37.6, 66.7, 2], [561.2, 794.6, 2]], "BEB_cross_section_Å²": {"12 eV": 0.201, "15 eV": 0.883, "20 eV": 2.1, "30 eV": 3.84, "50 eV": 5.29, "70 eV": 5.62, "100 eV": 5.49, "200 eV": 4.38, "500 eV": 2.58, "1000 eV": 1.57}, "its_peak": {"eV": 75, "Å²": 5.63}, "BEB_rate_coefficient_for_Maxwellian_electrons_m³_per_s": {"kT = 2 eV": {"value": 1.3e-16, "with_the_methods'_highest_and_lowest_ionisation_energies": [1.3e-16, 1.4e-16]}, "kT = 3 eV": {"value": 1.1e-15, "with_the_methods'_highest_and_lowest_ionisation_energies": [1.1e-15, 1.2e-15]}, "kT = 5 eV": {"value": 7.5e-15, "with_the_methods'_highest_and_lowest_ionisation_energies": [7.5e-15, 7.7e-15]}, "kT = 10 eV": {"value": 3.9e-14, "with_the_methods'_highest_and_lowest_ionisation_energies": [3.9e-14, 4e-14]}}, "on_G₀W₀'s_levels": {"G₀W₀_levels_[binding_eV,kinetic_eV,electrons,make-up]": [[10.6, 36.9, 2, "68% Br 4p, 31% O 2p"], [11.3, 25.6, 2, "89% Br 4p"], [14.1, 45.7, 2, "68% O 2p, 31% Br 4p"], [14.8, 48.1, 2, "61% O 2p, 29% Br 4p"], [17.7, 48.3, 2, "61% O 2p"], [24.7, 25.8, 2, "78% Br 4s"], [32.5, 64.6, 2, "67% O 2s"], [524.5, 793.9, 2, "100% O 1s", "DFT's"]], "BEB_cross_section_Å²": {"12 eV": 0.217, "15 eV": 0.914, "20 eV": 2.26, "30 eV": 4.12, "50 eV": 5.68, "70 eV": 6.03, "100 eV": 5.89, "200 eV": 4.7, "500 eV": 2.77, "1000 eV": 1.68}, "its_peak": {"eV": 75, "Å²": 6.04}, "BEB_rate_coefficient_for_Maxwellian_electrons_m³_per_s": {"kT = 2 eV": 1.4e-16, "kT = 3 eV": 1.2e-15, "kT = 5 eV": 8e-15, "kT = 10 eV": 4.2e-14}, "agreement": "Its first level, at 10.63 eV, is within 1% of ωB97M-V's vertical ionisation energy without its spin–orbit shift. Its peak is 7% above that on Hartree–Fock's levels, and its rate at kT = 3 eV is 6% above theirs."}, "in_ωB97M-V": {"dipole_moment_D": 1.43, "mean_polarisability_Å³": 4.32}, "atoms_in_ωB97X-D3(BJ)_Å": "O 0.000 0.000 0.000; H 0.497 -0.770 0.303; Br -1.675 -0.275 0.641", "run_times": ["ωB97X-D3(BJ) relaxations of a neutral species, with its vibrations, and its single points in four functionals and with spin–orbit coupling, and its ions at that structure, its Hartree–Fock orbitals and its dipole in small fields, in PySCF (3 atoms): 82 s on 4 vCPUs (AMD EPYC).", "ωB97X-D3(BJ) single points of a neutral and its cation, with the neutral's Hartree–Fock orbitals and G0W0 levels, in PySCF (3 atoms): 17 s on 4 vCPUs (AMD EPYC)."]}